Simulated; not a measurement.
{"formula": "Na2In2SiS6", "space_group": "Cc", "property": "the gap and the moments in a hybrid functional", "method": {"name": "a hybrid functional, starting from the crystal as relaxed in r²SCAN", "program": "dft", "settings": {"hybrid": "r2SCAN0"}, "run_in": "r²SCAN0", "as_run": ["The DFT code calculated the crystal as relaxed in r²SCAN, with no atom moved, in r²SCAN0, which has 25% exact exchange at every range, with the rest of exchange and correlation from r²SCAN."], "in_general": "Bands and any moments are made self-consistent in the hybrid from the ground state's magnetic order, with atoms held and without spin–orbit coupling. The less a crystal screens, the more exact exchange it needs. In our tests against 125 nonmagnetic solids' measured gaps, HSE06 was mostly nearer where PBE0 gave under 5 eV, which averaged 0.5 too wide. PBE0 was nearer above. Beyond 6.5 eV both fell short. The DFT code gives the levels and the moments, and our own scripts find the band edges among them."}, "notes": ["The DFT code calculated the crystal as relaxed in r²SCAN, with no atom moved, in r²SCAN0, which has 25% exact exchange at every range, with the rest of exchange and correlation from r²SCAN."], "structure": {"cell": {"a": 12.023, "b": 7.901, "c": 12.318, "beta": 108.26}, "sites": [["Na", "4a", 0, 0.0718, 0], ["Na", "4a", 0.2199, 0.2915, 0.6811], ["In", "4a", 0.0433, 0.4116, 0.3175], ["In", "4a", 0.3606, 0.0524, 0.0157], ["Si", "4a", 0.2978, 0.2176, 0.2592], ["S", "4a", 0.0235, 0.279, 0.4901], ["S", "4a", 0.2235, 0.0071, 0.3188], ["S", "4a", 0.2243, 0.2354, 0.079], ["S", "4a", 0.256, 0.4432, 0.3359], ["S", "4a", 0.421, 0.2045, 0.6333], ["S", "4a", 0.4841, 0.2181, 0.3083]], "relaxed_in": "r²SCAN", "starting_structure": "a measured one from the Crystallography Open Database"}, "values": {"band_gap_by_r²SCAN0_in_eV": 4.43}, "notes_on_the_results": {"notes": ["Band gap (r²SCAN0): 4.43 eV, direct, at Γ. r²SCAN's own gap is 2.85 eV, and direct."]}, "run_times": {"this_calculation": ["r²SCAN0 single point with band energies (22 atoms, 24 k-points, bands at 2 k-points): 43 s on 32 vCPUs (AMD EPYC)."]}}